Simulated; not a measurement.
{"material": "amorphous B₂Sr₂O₅ on GaN", "family": "amorphous insulators on GaN and silicon carbide", "design": {"channel": "GaN", "host": "Sr", "guest": "B", "share": 0.5, "nitrogen": 0}, "what": "one periodic stack of amorphous B₂Sr₂O₅ and GaN(0001), with two interfaces", "formula": "Ga120Sr26B26H18N120O74", "method": "Quenched from the melt with the learned potential PET-MAD, and partly relaxed in r²SCAN with the channel's inner planes held. The barriers use this stack's line-up, HSE06 edges for the channel, and dielectric-dependent PBE0 edges for the vibrating glass. The channel is two mirrored halves, whose backs are capped with hydrogen and face each other across a gap.", "check_against_measurements": {"summary": "Barriers for holes were compared with 18 photoemission values from three groups, mostly of simple oxides on GaN. A change of insulator within one group's values was 0.63 eV off, against 1.03 eV for predicting no change, but among the metal oxides alone it was hardly better than predicting no change. Barriers for electrons failed the same check (1.6 eV off, no better than no change), and oxynitrides, the interface's own dipole and the other properties are unchecked.", "properties": {"barrier for holes": {"bar": "missed, with an error in a change of 0.63 eV, where 0.5 was allowed and predicting no change gives 1.03", "least_change_taken_as_resolved": "0.65 eV"}}, "failed": {"barrier for electrons": "an error in a change of 1.63 eV, against a bar of 0.50 and 1.60 for predicting no change"}}, "known_limit": "Against 12 measured cases on GaN and SiC, ten of this method's conduction edges were within about 0.8 eV, as often high as low. MgO's was about 3 eV too low, and that of an oxide of Al and Ti 1.5 eV too high. So a change in the barrier for electrons between insulators was no better than predicting none.", "caveats": ["By our own rule, a cell is partly crystallised if its cations' strongest Bragg peak is over half a perfect crystal's. Glassy ones have 0.15 to 0.4 of it, and some lie between.", "The hybrid's gaps of these glasses can miss those of real films by about 2 eV either way. Silica's is 9.9 eV against a measured 8.9 (Afanas'ev and Stesmans, 2000), and MgO's barriers on GaN are 2.3 eV for holes and 0.1 for electrons, against a measured 1.2 and 2.8 (Supardan and colleagues, 2019)."], "quench_ps": 13.8, "partly_crystallised": false, "strongest_bragg_peak_of_the_cations": 0.181, "barriers_ev": {"electrons": 2.441, "holes": 1.135}, "r2scan_gap_at_one_k_point_ev": 1.362, "largest_force_left_ev_angstrom": 0.154, "structure_from_learned_potential": {"lattice_angstrom": [[9.567, 5.524, 0.0], [-9.567, 5.524, 0.0], [0.0, 0.0, 48.612]], "sites_fractional": [["Ga", 0.9974, 0.5037, 0.5759], ["Ga", 0.1656, 0.8301, 0.5771], ["Ga", 0.0019, 0.0016, 0.5783], ["Ga", 0.1597, 0.3271, 0.5743], ["Ga", 0.3287, 0.6648, 0.5771], ["Ga", 0.3347, 0.1666, 0.5763], ["Ga", 0.4936, 0.4937, 0.5758], ["Ga", 0.678, 0.8232, 0.578], ["Ga", 0.5073, 0.9984, 0.5794], ["Ga", 0.6628, 0.3354, 0.5763], ["Ga", 0.822, 0.6779, 0.5783], ["Ga", 0.8295, 0.1662, 0.5784], ["N", 0.1657, 0.6667, 0.5622], ["N", 0.3367, 0.9972, 0.566], ["N", 0.168, 0.1637, 0.5626], ["N", 0.328, 0.4975, 0.5645], ["N", 0.5046, 0.828, 0.5661], ["N", 0.4971, 0.3309, 0.5621], ["N", 0.6535, 0.6543, 0.561], ["N", 0.8343, 0.0013, 0.5651], ["N", 0.6657, 0.1691, 0.5643], ["N", 0.8298, 0.5075, 0.5657], ["N", 0.9999, 0.834, 0.5651], ["N", 0.9929, 0.3333, 0.5641], ["Ga", 0.1668, 0.6669, 0.523], ["Ga", 0.3344, 0.9996, 0.5246], ["Ga", 0.167, 0.1656, 0.5232], ["Ga", 0.3335, 0.5004, 0.5237], ["Ga", 0.5011, 0.8325, 0.5249], ["Ga", 0.4997, 0.3333, 0.5229], ["Ga", 0.6652, 0.6652, 0.5224], ["Ga", 0.8336, 0.0003, 0.5244], ["Ga", 0.6664, 0.1668, 0.5241], ["Ga", 0.8324, 0.5016, 0.5244], ["Ga", 0.0, 0.8334, 0.5244], ["Ga", 0.9982, 0.333, 0.5237], ["N", 0.0, 0.5, 0.5106], ["N", 0.1667, 0.8333, 0.5106], ["N", 0.0, 0.0, 0.5106], ["N", 0.1667, 0.3333, 0.5106], ["N", 0.3333, 0.6667, 0.5106], ["N", 0.3333, 0.1667, 0.5106], ["N", 0.5, 0.5, 0.5106], ["N", 0.6667, 0.8333, 0.5106], ["N", 0.5, 0.0, 0.5106], ["N", 0.6667, 0.3333, 0.5106], ["N", 0.8333, 0.6667, 0.5106], ["N", 0.8333, 0.1667, 0.5106], ["Ga", 0.0, 0.5, 0.4703], ["Ga", 0.1667, 0.8333, 0.4703], ["Ga", 0.0, 0.0, 0.4703], ["Ga", 0.1667, 0.3333, 0.4703], ["Ga", 0.3333, 0.6667, 0.4703], ["Ga", 0.3333, 0.1667, 0.4703], ["Ga", 0.5, 0.5, 0.4703], ["Ga", 0.6667, 0.8333, 0.4703], ["Ga", 0.5, 0.0, 0.4703], ["Ga", 0.6667, 0.3333, 0.4703], ["Ga", 0.8333, 0.6667, 0.4703], ["Ga", 0.8333, 0.1667, 0.4703], ["N", 0.1667, 0.6667, 0.4572], ["N", 0.3333, 1.0, 0.4572], ["N", 0.1667, 0.1667, 0.4572], ["N", 0.3333, 0.5, 0.4572], ["N", 0.5, 0.8333, 0.4572], ["N", 0.5, 0.3333, 0.4572], ["N", 0.6667, 0.6667, 0.4572], ["N", 0.8333, 1.0, 0.4572], ["N", 0.6667, 0.1667, 0.4572], ["N", 0.8333, 0.5, 0.4572], ["N", 0.0, 0.8333, 0.4572], ["N", 1.0, 0.3333, 0.4572], ["Ga", 0.1667, 0.6667, 0.4169], ["Ga", 0.3333, 1.0, 0.4169], ["Ga", 0.1667, 0.1667, 0.4169], ["Ga", 0.3333, 0.5, 0.4169], ["Ga", 0.5, 0.8333, 0.4169], ["Ga", 0.5, 0.3333, 0.4169], ["Ga", 0.6667, 0.6667, 0.4169], ["Ga", 0.8333, 1.0, 0.4169], ["Ga", 0.6667, 0.1667, 0.4169], ["Ga", 0.8333, 0.5, 0.4169], ["Ga", 0.0, 0.8333, 0.4169], ["Ga", 1.0, 0.3333, 0.4169], ["N", 0.0, 0.5, 0.4037], ["N", 0.1667, 0.8333, 0.4037], ["N", 0.0, 0.0, 0.4037], ["N", 0.1667, 0.3333, 0.4037], ["N", 0.3333, 0.6667, 0.4037], ["N", 0.3333, 0.1667, 0.4037], ["N", 0.5, 0.5, 0.4037], ["N", 0.6667, 0.8333, 0.4037], ["N", 0.5, 0.0, 0.4037], ["N", 0.6667, 0.3333, 0.4037], ["N", 0.8333, 0.6667, 0.4037], ["N", 0.8333, 0.1667, 0.4037], ["Ga", 0.0, 0.5, 0.3635], ["Ga", 0.1667, 0.8333, 0.3635], ["Ga", 0.0, 0.0, 0.3635], ["Ga", 0.1667, 0.3333, 0.3635], ["Ga", 0.3333, 0.6667, 0.3635], ["Ga", 0.3333, 0.1667, 0.3635], ["Ga", 0.5, 0.5, 0.3635], ["Ga", 0.6667, 0.8333, 0.3635], ["Ga", 0.5, 0.0, 0.3635], ["Ga", 0.6667, 0.3333, 0.3635], ["Ga", 0.8333, 0.6667, 0.3635], ["Ga", 0.8333, 0.1667, 0.3635], ["N", 0.1667, 0.6667, 0.3503], ["N", 0.3333, 1.0, 0.3503], ["N", 0.1667, 0.1667, 0.3503], ["N", 0.3333, 0.5, 0.3503], ["N", 0.5, 0.8333, 0.3503], ["N", 0.5, 0.3333, 0.3503], ["N", 0.6667, 0.6667, 0.3503], ["N", 0.8333, 1.0, 0.3503], ["N", 0.6667, 0.1667, 0.3503], ["N", 0.8333, 0.5, 0.3503], ["N", 0.0, 0.8333, 0.3503], ["N", 1.0, 0.3333, 0.3503], ["H", 0.3333, 1.0, 0.3293], ["H", 0.1667, 0.1667, 0.3293], ["H", 0.3333, 0.5, 0.3293], ["H", 0.5, 0.8333, 0.3293], ["H", 0.6667, 0.6667, 0.3293], ["H", 0.6667, 0.1667, 0.3293], ["H", 0.8333, 0.5, 0.3293], ["H", 0.0, 0.8333, 0.3293], ["H", 1.0, 0.3333, 0.3293], ["Ga", 0.002, 0.5048, 0.9958], ["Ga", 0.1707, 0.8374, 0.9999], ["Ga", 0.0028, 0.0014, 0.0084], ["Ga", 0.1665, 0.3315, 0.9981], ["Ga", 0.3388, 0.6645, 0.9995], ["Ga", 0.3343, 0.1627, 0.9998], ["Ga", 0.4959, 0.4942, 0.0011], ["Ga", 0.6656, 0.8331, 0.0006], ["Ga", 0.5045, 0.0004, 0.001], ["Ga", 0.6674, 0.3386, 0.0002], ["Ga", 0.8315, 0.6697, 0.9956], ["Ga", 0.8369, 0.1722, 0.001], ["N", 0.1695, 0.6691, 0.0116], ["N", 0.3382, 0.9998, 0.0134], ["N", 0.171, 0.1663, 0.0141], ["N", 0.3304, 0.4938, 0.0137], ["N", 0.503, 0.8352, 0.0143], ["N", 0.4972, 0.3283, 0.0139], ["N", 0.6645, 0.666, 0.0122], ["N", 0.8346, 0.0017, 0.0138], ["N", 0.6692, 0.1717, 0.0133], ["N", 0.8359, 0.5064, 0.0115], ["N", 0.0003, 0.8317, 0.0129], ["N", 0.0018, 0.338, 0.0122], ["Ga", 0.1668, 0.666, 0.0523], ["Ga", 0.3341, 1.0, 0.0535], ["Ga", 0.1698, 0.1695, 0.0543], ["Ga", 0.3329, 0.4992, 0.0533], ["Ga", 0.4997, 0.8331, 0.0538], ["Ga", 0.4999, 0.3325, 0.0536], ["Ga", 0.6669, 0.6664, 0.0528], ["Ga", 0.8315, 0.0002, 0.0546], ["Ga", 0.6667, 0.1678, 0.0534], ["Ga", 0.8347, 0.5013, 0.052], ["Ga", 0.9996, 0.8301, 0.0538], ["Ga", 0.001, 0.3353, 0.0526], ["N", 0.0, 0.5, 0.0666], ["N", 0.1667, 0.8333, 0.0666], ["N", 0.0, 0.0, 0.0666], ["N", 0.1667, 0.3333, 0.0666], ["N", 0.3333, 0.6667, 0.0666], ["N", 0.3333, 0.1667, 0.0666], ["N", 0.5, 0.5, 0.0666], ["N", 0.6667, 0.8333, 0.0666], ["N", 0.5, 0.0, 0.0666], ["N", 0.6667, 0.3333, 0.0666], ["N", 0.8333, 0.6667, 0.0666], ["N", 0.8333, 0.1667, 0.0666], ["Ga", 0.0, 0.5, 0.1069], ["Ga", 0.1667, 0.8333, 0.1069], ["Ga", 0.0, 0.0, 0.1069], ["Ga", 0.1667, 0.3333, 0.1069], ["Ga", 0.3333, 0.6667, 0.1069], ["Ga", 0.3333, 0.1667, 0.1069], ["Ga", 0.5, 0.5, 0.1069], ["Ga", 0.6667, 0.8333, 0.1069], ["Ga", 0.5, 0.0, 0.1069], ["Ga", 0.6667, 0.3333, 0.1069], ["Ga", 0.8333, 0.6667, 0.1069], ["Ga", 0.8333, 0.1667, 0.1069], ["N", 0.1667, 0.6667, 0.12], ["N", 0.3333, 1.0, 0.12], ["N", 0.1667, 0.1667, 0.12], ["N", 0.3333, 0.5, 0.12], ["N", 0.5, 0.8333, 0.12], ["N", 0.5, 0.3333, 0.12], ["N", 0.6667, 0.6667, 0.12], ["N", 0.8333, 1.0, 0.12], ["N", 0.6667, 0.1667, 0.12], ["N", 0.8333, 0.5, 0.12], ["N", 0.0, 0.8333, 0.12], ["N", 1.0, 0.3333, 0.12], ["Ga", 0.1667, 0.6667, 0.1603], ["Ga", 0.3333, 1.0, 0.1603], ["Ga", 0.1667, 0.1667, 0.1603], ["Ga", 0.3333, 0.5, 0.1603], ["Ga", 0.5, 0.8333, 0.1603], ["Ga", 0.5, 0.3333, 0.1603], ["Ga", 0.6667, 0.6667, 0.1603], ["Ga", 0.8333, 1.0, 0.1603], ["Ga", 0.6667, 0.1667, 0.1603], ["Ga", 0.8333, 0.5, 0.1603], ["Ga", 0.0, 0.8333, 0.1603], ["Ga", 1.0, 0.3333, 0.1603], ["N", 0.0, 0.5, 0.1734], ["N", 0.1667, 0.8333, 0.1734], ["N", 0.0, 0.0, 0.1734], ["N", 0.1667, 0.3333, 0.1734], ["N", 0.3333, 0.6667, 0.1734], ["N", 0.3333, 0.1667, 0.1734], ["N", 0.5, 0.5, 0.1734], ["N", 0.6667, 0.8333, 0.1734], ["N", 0.5, 0.0, 0.1734], ["N", 0.6667, 0.3333, 0.1734], ["N", 0.8333, 0.6667, 0.1734], ["N", 0.8333, 0.1667, 0.1734], ["Ga", 0.0, 0.5, 0.2137], ["Ga", 0.1667, 0.8333, 0.2137], ["Ga", 0.0, 0.0, 0.2137], ["Ga", 0.1667, 0.3333, 0.2137], ["Ga", 0.3333, 0.6667, 0.2137], ["Ga", 0.3333, 0.1667, 0.2137], ["Ga", 0.5, 0.5, 0.2137], ["Ga", 0.6667, 0.8333, 0.2137], ["Ga", 0.5, 0.0, 0.2137], ["Ga", 0.6667, 0.3333, 0.2137], ["Ga", 0.8333, 0.6667, 0.2137], ["Ga", 0.8333, 0.1667, 0.2137], ["N", 0.1667, 0.6667, 0.2269], ["N", 0.3333, 1.0, 0.2269], ["N", 0.1667, 0.1667, 0.2269], ["N", 0.3333, 0.5, 0.2269], ["N", 0.5, 0.8333, 0.2269], ["N", 0.5, 0.3333, 0.2269], ["N", 0.6667, 0.6667, 0.2269], ["N", 0.8333, 1.0, 0.2269], ["N", 0.6667, 0.1667, 0.2269], ["N", 0.8333, 0.5, 0.2269], ["N", 0.0, 0.8333, 0.2269], ["N", 1.0, 0.3333, 0.2269], ["H", 0.3333, 1.0, 0.2479], ["H", 0.1667, 0.1667, 0.2479], ["H", 0.3333, 0.5, 0.2479], ["H", 0.5, 0.8333, 0.2479], ["H", 0.6667, 0.6667, 0.2479], ["H", 0.6667, 0.1667, 0.2479], ["H", 0.8333, 0.5, 0.2479], ["H", 0.0, 0.8333, 0.2479], ["H", 1.0, 0.3333, 0.2479], ["O", 0.9971, 0.3662, 0.7138], ["Sr", 0.661, 0.6784, 0.7406], ["O", 0.4467, 0.6603, 0.6767], ["O", 0.0792, 0.6432, 0.8971], ["O", 0.5599, 0.3996, 0.9219], ["B", 0.269, 0.0002, 0.9482], ["O", 0.1856, 0.8754, 0.9621], ["B", 0.6762, 0.0077, 0.9612], ["O", 0.0272, 0.7929, 0.8212], ["O", 0.7283, 0.7998, 0.9016], ["B", 0.1531, 0.6586, 0.616], ["O", 0.7534, 0.0433, 0.7902], ["O", 0.0074, 0.5122, 0.9585], ["O", 0.281, 0.1317, 0.7004], ["B", 0.09, 0.4391, 0.6927], ["B", 0.8608, 0.2448, 0.7103], ["B", 0.4906, 0.0759, 0.8389], ["O", 0.1417, 0.2822, 0.9628], ["O", 0.4174, 0.046, 0.7239], ["B", 0.3948, 0.4853, 0.849], ["O", 0.1801, 0.0368, 0.8313], ["O", 0.2655, 0.4307, 0.7979], ["Sr", 0.2176, 0.0009, 0.65], ["Sr", 0.2343, 0.7034, 0.9349], ["Sr", 0.8749, 0.0111, 0.7479], ["O", 0.1319, 0.2921, 0.611], ["B", 0.3362, 0.6461, 0.6918], ["Sr", 0.6687, 0.7138, 0.653], ["B", 0.5706, 0.4059, 0.9497], ["O", 0.7983, 0.1663, 0.7327], ["Sr", 0.5515, 0.9513, 0.6892], ["O", 0.497, 0.4584, 0.9637], ["Sr", 0.3553, 0.6842, 0.8042], ["O", 0.049, 0.1461, 0.9065], ["B", 0.7815, 0.2017, 0.886], ["O", 0.6326, 0.3516, 0.6144], ["O", 0.5131, 0.4947, 0.8407], ["O", 0.0218, 0.8792, 0.6839], ["Sr", 0.55, 0.6664, 0.9351], ["O", 0.4866, 0.4576, 0.6148], ["O", 0.5009, 0.4385, 0.7187], ["O", 0.0498, 0.3129, 0.8241], ["O", 0.7971, 0.8391, 0.6984], ["O", 0.0554, 0.0429, 0.6148], ["Sr", 0.0143, 0.1148, 0.8588], ["O", 0.8222, 0.1896, 0.8596], ["Sr", 0.7513, 0.6789, 0.8222], ["Sr", 0.2796, 0.2845, 0.9256], ["B", 0.5001, 0.3374, 0.6159], ["O", 0.4334, 0.0815, 0.6755], ["Sr", 0.1786, 0.8055, 0.7305], ["O", 0.3846, 0.5971, 0.86], ["Sr", 0.6135, 0.8882, 0.8685], ["O", 0.7722, 0.7727, 0.606], ["B", 0.1183, 0.1781, 0.6252], ["O", 0.5496, 0.004, 0.9628], ["O", 0.9105, 0.5439, 0.8255], ["O", 0.0184, 0.5436, 0.6139], ["O", 0.9099, 0.743, 0.7252], ["O", 0.5532, 0.9878, 0.6154], ["O", 0.1466, 0.0067, 0.7401], ["O", 0.5812, 0.8633, 0.737], ["B", 0.1257, 0.931, 0.8132], ["B", 0.4573, 0.7714, 0.7502], ["O", 0.1555, 0.945, 0.7849], ["O", 0.8063, 0.2027, 0.6846], ["Sr", 0.9195, 0.9373, 0.9347], ["O", 0.7001, 0.0852, 0.9015], ["O", 0.2631, 0.3595, 0.8443], ["O", 0.6497, 0.3547, 0.9622], ["O", 0.4238, 0.6351, 0.7547], ["B", 0.6824, 0.0276, 0.6265], ["Sr", 0.563, 0.1662, 0.9244], ["Sr", 0.8274, 0.3576, 0.6466], ["O", 0.6982, 0.9534, 0.647], ["Sr", 0.5773, 0.0671, 0.759], ["O", 0.3754, 0.8193, 0.7626], ["O", 0.6862, 0.8876, 0.9626], ["O", 0.8282, 0.7059, 0.9595], ["Sr", 0.2747, 0.458, 0.6465], ["O", 0.327, 0.1302, 0.9615], ["O", 0.6294, 0.4778, 0.6738], ["B", 0.5609, 0.4505, 0.6959], ["O", 0.1607, 0.6822, 0.8311], ["O", 0.2526, 0.191, 0.7722], ["O", 0.8019, 0.152, 0.6167], ["Sr", 0.0393, 0.4746, 0.8649], ["O", 0.715, 0.3277, 0.7717], ["O", 0.1718, 0.7928, 0.615], ["B", 0.0339, 0.6665, 0.8248], ["O", 0.8273, 0.8628, 0.857], ["B", 0.3481, 0.6021, 0.8888], ["Sr", 0.3913, 0.2803, 0.8121], ["Sr", 0.933, 0.0672, 0.6728], ["O", 0.2956, 0.9991, 0.9209], ["O", 0.16, 0.1977, 0.6517], ["O", 0.7595, 0.8313, 0.7842], ["Sr", 0.1723, 0.861, 0.8755], ["O", 0.9459, 0.8145, 0.8935], ["O", 0.3814, 0.2064, 0.6139], ["O", 0.2673, 0.6376, 0.6142], ["B", 0.6764, 0.4153, 0.7755], ["O", 0.8002, 0.1345, 0.9628], ["O", 0.6287, 0.4952, 0.7809], ["Sr", 0.2668, 0.3931, 0.744], ["O", 0.827, 0.3336, 0.8975], ["O", 0.3779, 0.6609, 0.9642], ["O", 0.2337, 0.5032, 0.7003], ["B", 0.7024, 0.9043, 0.7974], ["O", 0.0589, 0.4461, 0.6666], ["O", 0.4427, 0.9948, 0.8591], ["O", 0.5383, 0.1598, 0.8188], ["O", 0.0889, 0.1574, 0.7165], ["O", 0.2578, 0.4835, 0.9021], ["O", 0.5987, 0.8372, 0.8167], ["B", 0.8337, 0.8212, 0.8835], ["Sr", 0.8206, 0.269, 0.8127], ["B", 0.9132, 0.8165, 0.7023], ["O", 0.3112, 0.7485, 0.6988], ["B", 0.3855, 0.0894, 0.7005], ["O", 0.4177, 0.7311, 0.9], ["Sr", 0.988, 0.3072, 0.9323], ["B", 0.1904, 0.0557, 0.7666], ["Sr", 0.8679, 0.5677, 0.9233], ["B", 0.1708, 0.1003, 0.7177], ["B", 0.1867, 0.369, 0.8201]]}, "structure_after_r2scan": {"lattice_angstrom": [[9.567, 5.524, 0.0], [-9.567, 5.524, 0.0], [0.0, 0.0, 48.612]], "sites_fractional": [["Ga", 0.9975, 0.5037, 0.5767], ["Ga", 0.1665, 0.8309, 0.5771], ["Ga", 0.0021, 0.0041, 0.5781], ["Ga", 0.1613, 0.3286, 0.5747], ["Ga", 0.3291, 0.665, 0.5772], ["Ga", 0.3352, 0.1665, 0.5765], ["Ga", 0.4948, 0.4939, 0.576], ["Ga", 0.6769, 0.8247, 0.5779], ["Ga", 0.5107, 0.998, 0.5797], ["Ga", 0.6636, 0.3355, 0.5768], ["Ga", 0.8226, 0.6799, 0.5785], ["Ga", 0.8311, 0.1695, 0.5786], ["N", 0.1654, 0.6666, 0.5625], ["N", 0.3386, 0.9974, 0.5662], ["N", 0.1696, 0.1656, 0.5625], ["N", 0.3294, 0.4985, 0.5645], ["N", 0.5039, 0.8276, 0.5657], ["N", 0.4983, 0.3312, 0.5621], ["N", 0.6545, 0.6555, 0.5611], ["N", 0.8341, 0.0032, 0.5651], ["N", 0.6664, 0.1698, 0.5644], ["N", 0.8305, 0.5082, 0.5661], ["N", 0.0008, 0.8357, 0.5652], ["N", 0.9946, 0.335, 0.5641], ["Ga", 0.1667, 0.6667, 0.5232], ["Ga", 0.3348, 0.9998, 0.5248], ["Ga", 0.1673, 0.166, 0.5233], ["Ga", 0.3336, 0.5005, 0.5239], ["Ga", 0.5009, 0.8323, 0.5248], ["Ga", 0.4999, 0.3334, 0.523], ["Ga", 0.6652, 0.6653, 0.5225], ["Ga", 0.8335, 0.0008, 0.5245], ["Ga", 0.6664, 0.167, 0.5242], ["Ga", 0.8325, 0.5017, 0.5247], ["Ga", 0.0001, 0.8337, 0.5244], ["Ga", 0.9984, 0.3333, 0.5239], ["N", 0.0, 0.5, 0.5106], ["N", 0.1667, 0.8333, 0.5106], ["N", 0.0, 0.0, 0.5106], ["N", 0.1667, 0.3333, 0.5106], ["N", 0.3333, 0.6667, 0.5106], ["N", 0.3333, 0.1667, 0.5106], ["N", 0.5, 0.5, 0.5106], ["N", 0.6667, 0.8333, 0.5106], ["N", 0.5, 0.0, 0.5106], ["N", 0.6667, 0.3333, 0.5106], ["N", 0.8333, 0.6667, 0.5106], ["N", 0.8333, 0.1667, 0.5106], ["Ga", 0.0, 0.5, 0.4703], ["Ga", 0.1667, 0.8333, 0.4703], ["Ga", 0.0, 0.0, 0.4703], ["Ga", 0.1667, 0.3333, 0.4703], ["Ga", 0.3333, 0.6667, 0.4703], ["Ga", 0.3333, 0.1667, 0.4703], ["Ga", 0.5, 0.5, 0.4703], ["Ga", 0.6667, 0.8333, 0.4703], ["Ga", 0.5, 0.0, 0.4703], ["Ga", 0.6667, 0.3333, 0.4703], ["Ga", 0.8333, 0.6667, 0.4703], ["Ga", 0.8333, 0.1667, 0.4703], ["N", 0.1667, 0.6667, 0.4572], ["N", 0.3333, 1.0, 0.4572], ["N", 0.1667, 0.1667, 0.4572], ["N", 0.3333, 0.5, 0.4572], ["N", 0.5, 0.8333, 0.4572], ["N", 0.5, 0.3333, 0.4572], ["N", 0.6667, 0.6667, 0.4572], ["N", 0.8333, 1.0, 0.4572], ["N", 0.6667, 0.1667, 0.4572], ["N", 0.8333, 0.5, 0.4572], ["N", 0.0, 0.8333, 0.4572], ["N", 1.0, 0.3333, 0.4572], ["Ga", 0.1667, 0.6667, 0.4169], ["Ga", 0.3333, 1.0, 0.4169], ["Ga", 0.1667, 0.1667, 0.4169], ["Ga", 0.3333, 0.5, 0.4169], ["Ga", 0.5, 0.8333, 0.4169], ["Ga", 0.5, 0.3333, 0.4169], ["Ga", 0.6667, 0.6667, 0.4169], ["Ga", 0.8333, 1.0, 0.4169], ["Ga", 0.6667, 0.1667, 0.4169], ["Ga", 0.8333, 0.5, 0.4169], ["Ga", 0.0, 0.8333, 0.4169], ["Ga", 1.0, 0.3333, 0.4169], ["N", 0.0, 0.5, 0.4037], ["N", 0.1667, 0.8333, 0.4037], ["N", 0.0, 0.0, 0.4037], ["N", 0.1667, 0.3333, 0.4037], ["N", 0.3333, 0.6667, 0.4037], ["N", 0.3333, 0.1667, 0.4037], ["N", 0.5, 0.5, 0.4037], ["N", 0.6667, 0.8333, 0.4037], ["N", 0.5, 0.0, 0.4037], ["N", 0.6667, 0.3333, 0.4037], ["N", 0.8333, 0.6667, 0.4037], ["N", 0.8333, 0.1667, 0.4037], ["Ga", 0.0, 0.5, 0.3635], ["Ga", 0.1667, 0.8333, 0.3635], ["Ga", 0.0, 0.0, 0.3635], ["Ga", 0.1667, 0.3333, 0.3635], ["Ga", 0.3333, 0.6667, 0.3635], ["Ga", 0.3333, 0.1667, 0.3635], ["Ga", 0.5, 0.5, 0.3635], ["Ga", 0.6667, 0.8333, 0.3635], ["Ga", 0.5, 0.0, 0.3635], ["Ga", 0.6667, 0.3333, 0.3635], ["Ga", 0.8333, 0.6667, 0.3635], ["Ga", 0.8333, 0.1667, 0.3635], ["N", 0.1667, 0.6667, 0.3503], ["N", 0.3333, 1.0, 0.3503], ["N", 0.1667, 0.1667, 0.3503], ["N", 0.3333, 0.5, 0.3503], ["N", 0.5, 0.8333, 0.3503], ["N", 0.5, 0.3333, 0.3503], ["N", 0.6667, 0.6667, 0.3503], ["N", 0.8333, 1.0, 0.3503], ["N", 0.6667, 0.1667, 0.3503], ["N", 0.8333, 0.5, 0.3503], ["N", 0.0, 0.8333, 0.3503], ["N", 1.0, 0.3333, 0.3503], ["H", 0.3333, 1.0, 0.3293], ["H", 0.1667, 0.1667, 0.3293], ["H", 0.3333, 0.5, 0.3293], ["H", 0.5, 0.8333, 0.3293], ["H", 0.6667, 0.6667, 0.3293], ["H", 0.6667, 0.1667, 0.3293], ["H", 0.8333, 0.5, 0.3293], ["H", 0.0, 0.8333, 0.3293], ["H", 1.0, 0.3333, 0.3293], ["Ga", 0.0028, 0.5058, 0.9958], ["Ga", 0.1709, 0.8384, 0.9999], ["Ga", 0.0037, 0.0031, 0.0082], ["Ga", 0.1663, 0.3298, 0.9979], ["Ga", 0.3389, 0.6644, 0.9994], ["Ga", 0.3355, 0.1636, 0.0], ["Ga", 0.4955, 0.4939, 0.0013], ["Ga", 0.6659, 0.8335, 0.0013], ["Ga", 0.5043, 0.0003, 0.0009], ["Ga", 0.6678, 0.3392, 0.0003], ["Ga", 0.8307, 0.6693, 0.9957], ["Ga", 0.8374, 0.1729, 0.0003], ["N", 0.1702, 0.6703, 0.0117], ["N", 0.3388, 0.0003, 0.0135], ["N", 0.1726, 0.1669, 0.0143], ["N", 0.3299, 0.4934, 0.0136], ["N", 0.5029, 0.8356, 0.0144], ["N", 0.4982, 0.3288, 0.0142], ["N", 0.6642, 0.666, 0.0125], ["N", 0.8355, 0.0034, 0.0138], ["N", 0.6698, 0.1718, 0.013], ["N", 0.8364, 0.5064, 0.0116], ["N", 0.0004, 0.8326, 0.0128], ["N", 0.002, 0.3379, 0.012], ["Ga", 0.1669, 0.6662, 0.0522], ["Ga", 0.3343, 0.0001, 0.0535], ["Ga", 0.17, 0.1697, 0.0543], ["Ga", 0.3326, 0.499, 0.0532], ["Ga", 0.4994, 0.8331, 0.0538], ["Ga", 0.5, 0.3326, 0.0537], ["Ga", 0.6667, 0.6662, 0.0529], ["Ga", 0.8317, 0.0007, 0.0545], ["Ga", 0.6668, 0.1679, 0.0532], ["Ga", 0.8348, 0.5014, 0.052], ["Ga", 0.9995, 0.8302, 0.0537], ["Ga", 0.0009, 0.3352, 0.0524], ["N", 0.0, 0.5, 0.0666], ["N", 0.1667, 0.8333, 0.0666], ["N", 0.0, 0.0, 0.0666], ["N", 0.1667, 0.3333, 0.0666], ["N", 0.3333, 0.6667, 0.0666], ["N", 0.3333, 0.1667, 0.0666], ["N", 0.5, 0.5, 0.0666], ["N", 0.6667, 0.8333, 0.0666], ["N", 0.5, 0.0, 0.0666], ["N", 0.6667, 0.3333, 0.0666], ["N", 0.8333, 0.6667, 0.0666], ["N", 0.8333, 0.1667, 0.0666], ["Ga", 0.0, 0.5, 0.1069], ["Ga", 0.1667, 0.8333, 0.1069], ["Ga", 0.0, 0.0, 0.1069], ["Ga", 0.1667, 0.3333, 0.1069], ["Ga", 0.3333, 0.6667, 0.1069], ["Ga", 0.3333, 0.1667, 0.1069], ["Ga", 0.5, 0.5, 0.1069], ["Ga", 0.6667, 0.8333, 0.1069], ["Ga", 0.5, 0.0, 0.1069], ["Ga", 0.6667, 0.3333, 0.1069], ["Ga", 0.8333, 0.6667, 0.1069], ["Ga", 0.8333, 0.1667, 0.1069], ["N", 0.1667, 0.6667, 0.12], ["N", 0.3333, 1.0, 0.12], ["N", 0.1667, 0.1667, 0.12], ["N", 0.3333, 0.5, 0.12], ["N", 0.5, 0.8333, 0.12], ["N", 0.5, 0.3333, 0.12], ["N", 0.6667, 0.6667, 0.12], ["N", 0.8333, 1.0, 0.12], ["N", 0.6667, 0.1667, 0.12], ["N", 0.8333, 0.5, 0.12], ["N", 0.0, 0.8333, 0.12], ["N", 1.0, 0.3333, 0.12], ["Ga", 0.1667, 0.6667, 0.1603], ["Ga", 0.3333, 1.0, 0.1603], ["Ga", 0.1667, 0.1667, 0.1603], ["Ga", 0.3333, 0.5, 0.1603], ["Ga", 0.5, 0.8333, 0.1603], ["Ga", 0.5, 0.3333, 0.1603], ["Ga", 0.6667, 0.6667, 0.1603], ["Ga", 0.8333, 1.0, 0.1603], ["Ga", 0.6667, 0.1667, 0.1603], ["Ga", 0.8333, 0.5, 0.1603], ["Ga", 0.0, 0.8333, 0.1603], ["Ga", 1.0, 0.3333, 0.1603], ["N", 0.0, 0.5, 0.1734], ["N", 0.1667, 0.8333, 0.1734], ["N", 0.0, 0.0, 0.1734], ["N", 0.1667, 0.3333, 0.1734], ["N", 0.3333, 0.6667, 0.1734], ["N", 0.3333, 0.1667, 0.1734], ["N", 0.5, 0.5, 0.1734], ["N", 0.6667, 0.8333, 0.1734], ["N", 0.5, 0.0, 0.1734], ["N", 0.6667, 0.3333, 0.1734], ["N", 0.8333, 0.6667, 0.1734], ["N", 0.8333, 0.1667, 0.1734], ["Ga", 0.0, 0.5, 0.2137], ["Ga", 0.1667, 0.8333, 0.2137], ["Ga", 0.0, 0.0, 0.2137], ["Ga", 0.1667, 0.3333, 0.2137], ["Ga", 0.3333, 0.6667, 0.2137], ["Ga", 0.3333, 0.1667, 0.2137], ["Ga", 0.5, 0.5, 0.2137], ["Ga", 0.6667, 0.8333, 0.2137], ["Ga", 0.5, 0.0, 0.2137], ["Ga", 0.6667, 0.3333, 0.2137], ["Ga", 0.8333, 0.6667, 0.2137], ["Ga", 0.8333, 0.1667, 0.2137], ["N", 0.1667, 0.6667, 0.2269], ["N", 0.3333, 1.0, 0.2269], ["N", 0.1667, 0.1667, 0.2269], ["N", 0.3333, 0.5, 0.2269], ["N", 0.5, 0.8333, 0.2269], ["N", 0.5, 0.3333, 0.2269], ["N", 0.6667, 0.6667, 0.2269], ["N", 0.8333, 1.0, 0.2269], ["N", 0.6667, 0.1667, 0.2269], ["N", 0.8333, 0.5, 0.2269], ["N", 0.0, 0.8333, 0.2269], ["N", 1.0, 0.3333, 0.2269], ["H", 0.3333, 1.0, 0.2479], ["H", 0.1667, 0.1667, 0.2479], ["H", 0.3333, 0.5, 0.2479], ["H", 0.5, 0.8333, 0.2479], ["H", 0.6667, 0.6667, 0.2479], ["H", 0.6667, 0.1667, 0.2479], ["H", 0.8333, 0.5, 0.2479], ["H", 0.0, 0.8333, 0.2479], ["H", 1.0, 0.3333, 0.2479], ["O", 0.009, 0.3925, 0.7166], ["Sr", 0.6778, 0.716, 0.7419], ["O", 0.4598, 0.674, 0.6784], ["O", 0.0819, 0.6486, 0.8966], ["O", 0.5587, 0.4007, 0.9223], ["B", 0.2705, 0.0038, 0.9483], ["O", 0.1862, 0.8784, 0.9621], ["B", 0.6754, 0.0073, 0.9615], ["O", 0.0327, 0.7943, 0.825], ["O", 0.7268, 0.8281, 0.904], ["B", 0.1545, 0.6598, 0.6163], ["O", 0.7173, 0.0397, 0.7936], ["O", 0.0101, 0.5144, 0.9586], ["O", 0.2437, 0.0932, 0.7003], ["B", 0.0981, 0.4382, 0.6941], ["B", 0.8642, 0.2781, 0.7169], ["B", 0.4575, 0.032, 0.8368], ["O", 0.1359, 0.2707, 0.9631], ["O", 0.4057, 0.0396, 0.7227], ["B", 0.3556, 0.4787, 0.8486], ["O", 0.1736, 0.0375, 0.8345], ["O", 0.2601, 0.4302, 0.7947], ["Sr", 0.1885, 0.9893, 0.6496], ["Sr", 0.2339, 0.7073, 0.9351], ["Sr", 0.9024, 0.0689, 0.7569], ["O", 0.1382, 0.2999, 0.6115], ["B", 0.3424, 0.6498, 0.6925], ["Sr", 0.7096, 0.7527, 0.6545], ["B", 0.5693, 0.4064, 0.9501], ["O", 0.8163, 0.2181, 0.7417], ["Sr", 0.5411, 0.9523, 0.6887], ["O", 0.4939, 0.4565, 0.9641], ["Sr", 0.3439, 0.6853, 0.8032], ["O", 0.0495, 0.1393, 0.9059], ["B", 0.7754, 0.2205, 0.8822], ["O", 0.6318, 0.3479, 0.6147], ["O", 0.4775, 0.4883, 0.8436], ["O", 0.9545, 0.8755, 0.674], ["Sr", 0.5548, 0.6679, 0.936], ["O", 0.4863, 0.4547, 0.6145], ["O", 0.5402, 0.4677, 0.7181], ["O", 0.0275, 0.2587, 0.811], ["O", 0.8346, 0.9074, 0.7111], ["O", 0.0542, 0.0487, 0.6143], ["Sr", 0.0008, 0.1154, 0.857], ["O", 0.8596, 0.2389, 0.8596], ["Sr", 0.7346, 0.6845, 0.8227], ["Sr", 0.2779, 0.2785, 0.9253], ["B", 0.4992, 0.3344, 0.616], ["O", 0.4076, 0.0662, 0.6739], ["Sr", 0.1752, 0.801, 0.7317], ["O", 0.3433, 0.5889, 0.8605], ["Sr", 0.5877, 0.869, 0.8675], ["O", 0.7723, 0.7765, 0.6059], ["B", 0.1163, 0.1823, 0.6255], ["O", 0.5486, 0.0035, 0.9626], ["O", 0.8711, 0.5472, 0.8223], ["O", 0.0201, 0.5438, 0.6148], ["O", 0.9276, 0.7535, 0.7178], ["O", 0.568, 0.9797, 0.6146], ["O", 0.1435, 0.0085, 0.7447], ["O", 0.5758, 0.8812, 0.7363], ["B", 0.1281, 0.9304, 0.8163], ["B", 0.4573, 0.7856, 0.7502], ["O", 0.1675, 0.9476, 0.7887], ["O", 0.7942, 0.2282, 0.6927], ["Sr", 0.9233, 0.9399, 0.936], ["O", 0.6541, 0.0971, 0.8867], ["O", 0.2237, 0.3587, 0.8416], ["O", 0.6499, 0.3568, 0.9625], ["O", 0.4335, 0.6526, 0.7549], ["B", 0.6964, 0.0419, 0.6275], ["Sr", 0.5694, 0.1729, 0.9242], ["Sr", 0.8294, 0.3698, 0.6501], ["O", 0.7174, 0.9849, 0.6505], ["Sr", 0.5662, 0.0784, 0.7587], ["O", 0.3696, 0.8259, 0.7629], ["O", 0.6868, 0.8886, 0.9636], ["O", 0.8231, 0.7021, 0.9597], ["Sr", 0.2888, 0.4627, 0.6471], ["O", 0.3303, 0.1327, 0.9619], ["O", 0.6635, 0.5035, 0.6726], ["B", 0.6005, 0.4801, 0.6953], ["O", 0.1182, 0.6318, 0.8235], ["O", 0.2973, 0.1936, 0.7738], ["O", 0.808, 0.1684, 0.6169], ["Sr", 0.0579, 0.4837, 0.8648], ["O", 0.6655, 0.3241, 0.7772], ["O", 0.1705, 0.793, 0.6151], ["B", 0.0063, 0.6504, 0.8222], ["O", 0.8169, 0.8633, 0.8587], ["B", 0.3315, 0.5916, 0.8904], ["Sr", 0.3836, 0.2683, 0.8182], ["Sr", 0.945, 0.1135, 0.679], ["O", 0.295, 0.0043, 0.9209], ["O", 0.1561, 0.1989, 0.6521], ["O", 0.7726, 0.8583, 0.7857], ["Sr", 0.1502, 0.8657, 0.8767], ["O", 0.9196, 0.7961, 0.8956], ["O", 0.3801, 0.2039, 0.6139], ["O", 0.2696, 0.6406, 0.6144], ["B", 0.6478, 0.4274, 0.7775], ["O", 0.7988, 0.1353, 0.9616], ["O", 0.6192, 0.5239, 0.7802], ["Sr", 0.3075, 0.4082, 0.7449], ["O", 0.8184, 0.3294, 0.9013], ["O", 0.3756, 0.6597, 0.9642], ["O", 0.2446, 0.504, 0.6999], ["B", 0.6917, 0.9063, 0.7991], ["O", 0.0584, 0.4137, 0.6678], ["O", 0.387, 0.9151, 0.8484], ["O", 0.5243, 0.1489, 0.8248], ["O", 0.1125, 0.1832, 0.7228], ["O", 0.2382, 0.4721, 0.9032], ["O", 0.5909, 0.8176, 0.8174], ["B", 0.8208, 0.8255, 0.8855], ["Sr", 0.8149, 0.2791, 0.8112], ["B", 0.9109, 0.8431, 0.7014], ["O", 0.3035, 0.744, 0.6984], ["B", 0.3625, 0.0708, 0.6993], ["O", 0.4147, 0.7158, 0.9023], ["Sr", 0.9979, 0.3148, 0.931], ["B", 0.2094, 0.0584, 0.77], ["Sr", 0.8655, 0.5654, 0.9227], ["B", 0.1681, 0.1, 0.7222], ["B", 0.164, 0.3495, 0.8131]]}, "definitions": "The barrier for holes is the channel's valence edge less the insulator's, and that for electrons is the insulator's conduction edge less the channel's. By our own rule, the glass's valence edge passes over one filled level for every 20 anions, which in oxides usually puts it 0.2 to 0.7 eV under the highest, and with nitrogen can put it further. Its conduction edge passes over up to as many empty levels that are spread over fewer than ten atoms.", "run_times": ["r²SCAN and HSE06 on the channel's crystal (4 atoms): 11 s on 16 vCPUs (Intel Xeon).", "melt, quench and vibrations of the glass with PET-MAD, 6 runs (117 atoms): 2,378 to 2,568 s each on 4 vCPUs (AMD EPYC).", "r²SCAN relaxation of the glass in the DFT code, 6 runs (117 atoms): 240 to 799 s each on 16 vCPUs (AMD EPYC, Intel Xeon).", "levels of the glass in the DFT code, once with HSE06 and twice with dielectric-dependent PBE0, 6 runs (117 atoms): 255 to 711 s each on 16 vCPUs (AMD EPYC, Intel Xeon).", "melt and quench of the insulator on the channel with PET-MAD, 10 runs (294 atoms): 847 to 1,697 s each on 16 vCPUs (AMD EPYC, Intel Xeon).", "r²SCAN relaxation of the stack in the DFT code, 10 runs (384 atoms): 709 to 1,377 s each on 16 vCPUs (Intel Xeon)."]}